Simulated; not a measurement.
{"property": "adsorption energy", "adsorbate": "H2", "adsorbate_name": "hydrogen", "adsorbate_formula": "H2", "surface": "bare Rh(111)", "series": ["Adsorption of light diatomic gases on bare Rh(111), changing the molecule", "Adsorption of H2 on the close-packed faces of bare metals, changing the metal"], "definition": "The energy of the slab with one adsorbate, less those of the relaxed clean slab and the free adsorbate, so that a negative one means binding. It has no zero-point, thermal or spin–orbit term.", "method": "Plane-wave PAW DFT, with a dipole correction and Gaussian smearing of 0.2 eV, extrapolated to none. r²SCAN+rVV10 relaxed the slabs at a cutoff of 570 eV with a shifted 2×2 mesh, and their energies are single points with a Γ-centred 3×3 mesh. rev-vdW-DF2, vdW-DF2 and RPBE each relaxed the lowest structure and its references again, with no search of its own (so a looser form may be lower in it) and with the slab scaled to its own lattice, at 510 eV (570 for vdW-DF2). The free adsorbate is in a box, at Γ with 0.01 eV of smearing. The DFT code's cutoffs are the middle of a smooth edge, and its single points have its search for lower electronic states. The slab's runs have no spin, though r²SCAN+rVV10 would lower the clean one's free energy at this smearing by 0.10 eV by making it magnetic, which is probably an artefact.", "slab": "The slab was cut from the bulk crystal, with 4 atomic layers. The lowest 2 are held at the bulk's places. Its cell has 64 Rh, and one adsorbate on one side, which is 1.01 per nm².", "search": "The learned potential PET-MAD with D3 and another learned potential proposed poses from 208 starts and 24 further moves. DFT took a few steps in 6 trials, and went on to relax 4. The search was for the whole molecule, and didn't look for its reactions, whose products may lie much lower. Starts were put in contact, so a barrier may lie between the gas and a structure here.", "known_errors": "Against 16 measured energies of NH₃ and small organic molecules on Cu, Ag, Au and Pt, r²SCAN+rVV10 failed our check. It missed them by 0.22 eV on average (31% of their mean), always binding too strongly, and changes between like cases by 0.22 eV (42%). The other methods' errors in the energies were 11% in rev-vdW-DF2, 34% in vdW-DF2 and 55% in RPBE (4 cases). Against the RPA on its own structures, on Cu, Ru, Mo and TiN, r²SCAN+rVV10 bound molecules more strongly by 0.42 eV on average (44%, in 38 cases), and atoms and radicals by 0.45 eV (12%, in 17). rev-vdW-DF2 did so by 21% and 13%. In 70 random cases, two searches that were at least as thorough as this one differed by over 0.05 eV in five (by up to 1.2 eV, or about 50%), and in a sixth only one of them found a minimum with the molecule whole. So a lower structure is missed in a few per cent or more. In 25 cases, 1.3 to 2 times the area moved the energy by 0.02 eV on average (1%), and 0.19 at most. On ten metallic faces two more held layers moved CO's and O's energies by 0.06 eV on average (2%), and by 0.13 at most.", "doubts": ["Some of these results are doubtful; see the notes after them."], "adsorption_energy_eV": {"r²SCAN+rVV10": -0.64, "rev-vdW-DF2": -0.47, "vdW-DF2": -0.12, "RPBE": -0.25}, "agreement": "The 4 functionals agree on the sign. They span 0.52 eV, or 81% of r²SCAN+rVV10's value.", "lower_product_from_another_start": {"about": "So in r²SCAN+rVV10 the whole adsorbate is at best metastable. The barrier to this wasn't calculated and may be high, and other products may lie lower.", "binding": "It is split into 2 × H (bonded to the surface's Rh). Within the adsorbate 1 H–H bond opened.", "energy_from_the_same_zero_eV": {"r²SCAN+rVV10": -1.22, "rev-vdW-DF2": -1.03, "vdW-DF2": -0.42, "RPBE": -0.76}}, "in_r²SCAN+rVV10": {"geometry": {"about": "A bond here is a distance within 0.4 Å of the sum of two covalent radii, or 0.3 Å with H.", "binding": "2 of its H are each bonded to 1 Rh of the surface.", "bonds_to_the_surface": {"adsorbate H to surface Rh": {"ang": [1.63, 1.63], "bond_index_ICOBI": [0.35, 0.35]}}, "height_of_its_lowest_H_over_the_outermost_Rh_ang": 1.69, "its_most_changed_bonds_free_and_adsorbed_ang": {"H–H": [[0.741, 0.992]]}, "largest_move_in_the_slab_but_for_H_ang": {"Rh": 0.16}, "shortest_distance_to_its_periodic_images_ang": 9.85}, "parts_of_the_energy_eV": {"straining_the_slab": 0.11, "straining_the_adsorbate": 0.71, "joining_the_two_in_those_shapes": -1.46}, "rVV10's_term_within_the_whole_eV": -0.08, "bader_charges_e": {"net_on_the_adsorbate's_atoms": 0.01, "at_its_closest_bonds_before_and_after": {"adsorbate H": [0.0, 0.01], "surface Rh": [-0.06, -0.03]}}, "dipole_of_the_free_adsorbate_debye": 0.0, "work_function_clean_and_covered_eV": [5.23, 5.05], "d_band_centre_of_the_clean_site_from_the_fermi_level_eV": {"Rh": -1.91}, "vibrations": {"about": "Harmonic and unscaled. The slab is fixed. Modes against the surface are rough, and those under 100 cm⁻¹ aren't listed.", "free_per_cm": [4434], "adsorbed_per_cm": [2140, 1951, 638, 321, 259], "change_of_zero_point_energy_on_adsorption_eV": 0.06}, "structure": {"about": "In Å, from the slab's nearest atom, with z along the outward normal.", "cell_ang": [[10.714, 0.0, 0.0], [-5.357, 9.279, 0.0], [0.0, 0.0, 23.0]], "adsorbate": ["H -0.45 0.25 1.54", "H 0.42 -0.22 1.55"], "nearest_atoms_of_the_slab": ["Rh 0.00 0.00 0.00", "Rh -2.71 0.00 -0.16", "Rh -1.35 2.34 -0.16", "Rh 2.70 0.00 -0.16", "Rh 1.34 -2.34 -0.16", "Rh -1.35 -2.33 -0.16", "Rh 1.34 2.34 -0.16", "Rh -1.34 0.77 -2.30", "Rh 1.33 0.77 -2.30", "Rh 0.00 -1.53 -2.30"]}}, "as_the_other_functionals_relaxed_it": {"rev-vdW-DF2": {"lattice_longer_by_percent": 0.6, "bond_from_its_H_to_Rh_ang": 1.67}, "vdW-DF2": {"lattice_longer_by_percent": 4.3, "bond_from_its_H_to_Rh_ang": 1.8}, "RPBE": {"lattice_longer_by_percent": 1.7, "bond_from_its_H_to_Rh_ang": 1.67}}, "orbital_levels_from_the_vacuum_eV": {"about": "An empty level within 1.2 eV of the vacuum is left out.", "r²SCAN+rVV10": {"free_adsorbate": {"highest_filled": -10.78}}}, "notes_on_the_results": {"doubts": ["It counts as whole, but has 1 H–H bond stretched by over 18%, and so has gone part of the way to a reaction."]}, "runs_below": "They are those on the slab with its adsorbate, and any that ran out of memory. The references' had like inputs, and are left out with their warnings. The first steps were stopped after six on purpose, which the DFT code can call a failure.", "run_times": ["relaxations with a learned potential, and not DFT (66 atoms): 16 s on one shared H100.", "search for poses with the learned potential PET-MAD-S 1.6.0 and D3 (66 atoms): 411 s on 16 vCPUs (AMD EPYC).", "r²SCAN+rVV10 first steps from several poses in the DFT code, 3 runs (66 atoms): 83 to 535 s each on 8 vCPUs (AMD EPYC).", "r²SCAN+rVV10 relaxation, 4 runs (66 atoms): 129 to 317 s each on 8 vCPUs (AMD EPYC).", "r²SCAN+rVV10 forces at displaced structures, for vibrations, in the DFT code (66 atoms): 715 s on 8 vCPUs (AMD EPYC).", "r²SCAN+rVV10 single point, 2 runs (66 atoms): 292 to 645 s each on 8 vCPUs (AMD EPYC).", "rev-vdW-DF2 relaxation, 2 runs (66 atoms): 76 to 101 s each on 8 vCPUs (AMD EPYC).", "rev-vdW-DF2 single point, 2 runs (66 atoms): 94 to 96 s each on 8 vCPUs (AMD EPYC).", "vdW-DF2 relaxation, 2 runs (66 atoms): 115 to 180 s each on 8 vCPUs (AMD EPYC).", "vdW-DF2 single point, 2 runs (66 atoms): 80 to 95 s each on 8 vCPUs (AMD EPYC).", "RPBE relaxation, 2 runs (66 atoms): 74 to 102 s each on 8 vCPUs (AMD EPYC).", "RPBE single point, 2 runs (66 atoms): 74 to 84 s each on 8 vCPUs (AMD EPYC)."]}